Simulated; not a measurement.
{"material": "amorphous SiO₂/largely crystalline HfO₂ with an oxide layer of 50% Al and 50% Dy", "family": "dipole layers between amorphous silica and largely crystalline hafnia", "design": {"dopant": "Al", "codopant": "Dy", "share": 50}, "added_cations_1e14_per_cm2": {"Al": 3.63, "Dy": 3.63}, "method": "Learned potentials made this structure. NEP89 quenched the two films, and PET-MAD relaxed them, and then, with every mass set to 25 u, melted the middle of the stack at 5000 K, held it at 3200 K for 4.5 ps, cooled it to 1400 K in 9 ps and then to 100 K, and relaxed it. r²SCAN in our DFT code at 500 eV (PAW, Γ point, dipole correction) then relaxed it for up to 12 steps, towards 0.12 eV/Å. Atoms tagged 0 stayed where the potentials put them, and those tagged 2 moved as one body. The undoped stacks' and crystalline oxides' values were calculated beforehand in our DFT code, with the same PAW files. A threshold shift is the vacuum step of a blank, which is the same stack with a layer of HfO₂, less this stack's. The learned potential is poor for open 4f shells, so it melted Y in place of Dy, and only the DFT relaxation tells the two apart. There Dy is trivalent, with its 4f electrons held in the core, so their levels are left out of the gap.", "check_against_measurements": "This method missed its check: for six elements, differences between mean shifts were 0.32 V off, where 0.25 was allowed and predicting no change gives 0.44. That supports a large change's direction, and not its size. The other quantities are unchecked. Measured with Al alone, in other stacks: +40 mV for each 10¹⁴/cm² (Suarez-Segovia et al., IEEE Electron Device Letters), and +0.12 V for 0.56 nm of its oxide (Zheng et al., IEEE Transactions on Electron Devices, 2022). Measured with Dy alone, in other stacks: about −0.25 V from a 1 nm cap, of which an unknown share reached the interface (Van Elshocht et al., Journal of Vacuum Science and Technology B 27, 209, 2009).", "limits": "There is no silicon channel, gate metal or fixed charge, and the layer was put at the interface by hand. The potentials have no explicit long-range electrostatics. PET-MAD's energies favour large dipoles more than r²SCAN's do, so it probably exaggerates differences between layers. The slab's free faces can set its gap. The melt's height is fixed by an assumed volume for each oxide, which the added thickness mostly repeats.", "note": "This is one small glass. Its step scatters from glass to glass by 0.6 to 1.2 V, depending on the layer, so only the mean of many is a prediction. A state's shares are as our DFT code divides it among the atoms, and another division would give other shares.", "caution": "Some of these results are doubtful; see the notes after them.", "zero_of_the_shifts": "The blank only adds HfO₂ to HfO₂, which should shift nothing, yet its vacuum step lies 0.26 ± 0.05 V from that of the stack with no layer, for an unknown cause. So the zero of these shifts is unsure by about that much, and those from the blank were mostly more negative than the measured ones. This layer's mean shift is negative from the blank and positive from the stack with no layer, so the calculation doesn't show which way it moves a threshold.", "threshold_shift_of_all_cells_V": {"mean": -0.203, "standard_error": 0.077, "cells": 127, "mean_from_the_stack_with_no_layer": 0.067}, "r2SCAN": {"vacuum_step_hafnia_less_silica_eV": -0.808, "slab_gap_eV": 4.142, "highest_filled_state_shares": {"O": 0.95, "Si": 0.03, "Hf": 0.02, "Dy": 0.01, "Al": 0.0}, "lowest_empty_state_shares": {"O": 0.4, "Si": 0.0, "Hf": 0.59, "Dy": 0.0, "Al": 0.0}, "threshold_shift_V": -0.108, "largest_force_left_eV_per_angstrom": 0.116, "dopants": {"Al": {"effective_coordination_number": 4.16, "oxygen_bond_angstrom": 1.79, "share_of_its_oxygens_on_Si": 0.29, "share_of_its_oxygens_on_Hf": 0.5}, "Dy": {"effective_coordination_number": 4.94, "oxygen_bond_angstrom": 2.219, "share_of_its_oxygens_on_Si": 0.56, "share_of_its_oxygens_on_Hf": 0.39}}, "Si_O_Si_bridges": 41, "oxygens_on_one_Si": 14, "O_O_bonds": 0}, "structure_from_the_learned_potentials": {"cell_angstrom": [10.5, 10.5, 29.0], "elements": "O O O O O O O O O O Si O O Si O Si O Si Si Si O O Si O Si Si O O O O O O O O O Si Si Si Si O O O O Si Si Si Si O O O O O O Si O Si Si Si O Si Si O O O Si O O O O O O O O O Hf O O Hf O O O O Hf Hf O Hf Hf O O O O O O O Hf Hf Hf O O O Hf O O O O Hf O O O O O Hf Hf O O O O Hf O O O Hf Hf O O Hf Hf O O O Hf O Hf O O Hf Hf O Hf O Hf O O O O Dy O O Al Dy O O Dy O Al O Al O O Dy O O Al O", "tags": "11111101011001100110110011000111111010000000110010101101010001010100000021221212222211112112111112211221111222121222221121212211222221111121221111111111111111111111", "positions_angstrom": [[1.499, 6.399, 11.472], [3.195, 7.308, 13.256], [7.197, 9.474, 12.532], [0.248, 0.785, 10.622], [9.461, 6.065, 11.173], [10.191, 2.678, 20.297], [4.453, 9.65, 6.805], [9.732, 3.566, 15.618], [8.537, 1.467, 6.357], [8.468, 9.689, 10.258], [3.028, 6.268, 12.068], [7.376, 3.233, 5.044], [0.946, 4.693, 7.046], [2.784, 3.141, 12.647], [5.916, 0.039, 10.587], [6.876, 3.673, 8.967], [5.668, 2.308, 6.569], [6.978, 9.355, 10.929], [0.667, 2.495, 10.292], [7.638, 4.477, 6.085], [7.587, 4.648, 10.028], [6.974, 2.114, 9.432], [7.037, 1.801, 5.829], [3.736, 7.984, 8.864], [8.742, 2.966, 16.709], [9.88, 10.145, 9.589], [4.227, 7.091, 6.458], [0.634, 2.072, 6.637], [2.06, 8.692, 6.939], [10.443, 8.504, 11.862], [3.052, 4.721, 12.606], [4.164, 6.404, 10.846], [6.858, 10.396, 15.052], [9.923, 3.549, 10.279], [10.283, 6.552, 13.633], [10.15, 5.696, 7.069], [9.813, 7.221, 15.055], [1.544, 3.213, 7.375], [5.978, 0.838, 9.216], [6.539, 0.26, 5.452], [0.088, 8.867, 8.771], [5.784, 6.479, 8.434], [7.687, 3.846, 7.583], [4.573, 2.698, 7.695], [5.206, 1.984, 13.465], [4.962, 7.209, 9.682], [0.469, 8.68, 7.189], [9.09, 5.178, 5.944], [6.202, 8.031, 10.417], [5.279, 3.87, 8.609], [4.799, 2.426, 18.045], [10.352, 9.984, 6.413], [1.606, 2.682, 11.587], [7.413, 0.249, 13.543], [9.738, 0.863, 8.544], [0.062, 6.91, 12.035], [5.798, 6.813, 6.827], [9.183, 5.01, 10.0], [4.536, 1.378, 8.651], [9.944, 0.983, 6.943], [3.575, 8.362, 7.275], [6.708, 1.584, 12.964], [6.461, 5.6, 5.998], [2.305, 2.592, 14.103], [6.073, 9.755, 6.668], [5.626, 8.114, 15.738], [9.519, 5.755, 8.563], [6.605, 8.215, 6.516], [3.15, 3.108, 7.034], [6.627, 10.364, 8.084], [1.504, 2.949, 8.963], [10.481, 7.232, 6.672], [4.731, 1.289, 22.139], [4.583, 0.601, 14.098], [1.229, 8.01, 23.528], [1.226, 9.264, 21.945], [6.378, 5.368, 15.846], [6.477, 5.426, 22.428], [5.148, 5.023, 18.333], [1.231, 6.539, 22.141], [6.477, 4.051, 23.898], [8.225, 9.266, 21.946], [9.978, 5.427, 22.428], [4.73, 2.759, 23.53], [9.946, 7.928, 19.206], [1.299, 3.93, 19.825], [10.235, 1.282, 18.824], [9.834, 5.198, 20.221], [8.228, 6.542, 22.138], [4.852, 7.426, 18.448], [2.995, 2.582, 19.869], [1.232, 4.013, 21.948], [2.32, 7.367, 16.87], [6.502, 10.399, 20.276], [3.163, 6.238, 18.106], [1.232, 9.05, 19.828], [3.036, 1.173, 18.352], [2.98, 1.611, 23.956], [2.978, 4.052, 23.907], [6.65, 5.155, 20.288], [8.276, 3.551, 19.974], [9.974, 1.612, 23.956], [2.98, 6.862, 23.956], [8.303, 1.702, 19.129], [7.767, 9.911, 17.999], [5.271, 3.927, 16.419], [2.748, 7.822, 19.67], [6.478, 9.302, 23.904], [8.229, 1.294, 22.13], [4.728, 6.541, 22.137], [2.947, 10.333, 20.277], [9.976, 0.176, 22.429], [4.708, 3.739, 19.83], [6.477, 6.86, 23.955], [9.978, 6.862, 23.954], [4.734, 9.265, 21.943], [4.726, 4.014, 21.947], [2.978, 0.176, 22.428], [1.163, 5.316, 18.336], [1.15, 2.633, 18.203], [1.227, 1.289, 22.145], [4.629, 8.938, 19.785], [4.73, 8.01, 23.528], [9.932, 10.301, 20.284], [2.979, 9.303, 23.897], [8.228, 2.76, 23.524], [6.438, 1.171, 18.59], [3.321, 4.666, 16.611], [8.228, 4.018, 21.942], [6.483, 1.609, 23.953], [8.228, 8.011, 23.529], [9.977, 4.054, 23.9], [6.481, 0.174, 22.428], [3.058, 5.126, 20.215], [5.167, 3.066, 14.633], [9.713, 6.087, 18.258], [8.117, 9.031, 19.776], [7.125, 2.61, 16.816], [1.228, 2.762, 23.533], [6.553, 7.861, 20.113], [2.979, 5.424, 22.433], [9.973, 9.304, 23.901], [9.473, 1.425, 16.905], [8.271, 7.71, 15.286], [0.07, 8.683, 15.139], [8.835, 9.931, 16.026], [1.253, 10.413, 18.335], [6.355, 2.613, 20.077], [6.867, 6.988, 16.141], [2.39, 8.318, 15.012], [3.579, 9.897, 15.9], [10.175, 6.29, 16.317], [1.45, 3.573, 16.105], [2.651, 1.724, 16.442], [6.256, 6.409, 19.015], [1.884, 10.345, 13.992], [5.214, 9.713, 15.338], [7.646, 6.734, 17.881], [8.98, 0.408, 13.886], [0.25, 10.352, 12.787], [4.202, 2.414, 12.253], [8.892, 4.07, 18.024], [2.95, 0.865, 14.924], [4.725, 10.408, 18.384]]}, "structure_after_r2SCAN": {"cell_angstrom": [10.5, 10.5, 29.0], "elements": "O O O O O O O O O O Si O O Si O Si O Si Si Si O O Si O Si Si O O O O O O O O O Si Si Si Si O O O O Si Si Si Si O O O O O O Si O Si Si Si O Si Si O O O Si O O O O O O O O O Hf O O Hf O O O O Hf Hf O Hf Hf O O O O O O O Hf Hf Hf O O O Hf O O O O Hf O O O O O Hf Hf O O O O Hf O O O Hf Hf O O Hf Hf O O O Hf O Hf O O Hf Hf O Hf O Hf O O O O Dy O O Al Dy O O Dy O Al O Al O O Dy O O Al O", "tags": "11111101011001100110110011000111111010000000110010101101010001010100000021221212222211112112111112211221111222121222221121212211222221111121221111111111111111111111", "positions_angstrom": [[1.658, 6.323, 11.249], [3.315, 7.154, 13.155], [7.297, 9.402, 12.493], [0.289, 0.766, 10.581], [9.554, 6.093, 11.113], [10.78, 2.437, 20.049], [4.453, 9.65, 6.805], [10.29, 3.435, 15.37], [8.537, 1.467, 6.357], [8.477, 9.673, 10.213], [3.136, 6.146, 11.946], [7.376, 3.233, 5.044], [0.946, 4.693, 7.046], [3.036, 3.006, 12.484], [5.938, 0.026, 10.584], [6.876, 3.673, 8.967], [5.668, 2.308, 6.569], [7.008, 9.339, 10.902], [0.719, 2.467, 10.301], [7.638, 4.477, 6.085], [7.632, 4.615, 10.034], [6.974, 2.112, 9.418], [7.037, 1.801, 5.829], [3.736, 7.984, 8.864], [9.306, 2.816, 16.447], [9.894, 10.141, 9.587], [4.227, 7.091, 6.458], [0.634, 2.072, 6.637], [2.06, 8.692, 6.939], [10.684, 8.495, 11.701], [3.16, 4.595, 12.447], [4.276, 6.294, 10.765], [7.236, 10.387, 14.949], [9.998, 3.549, 10.346], [10.626, 6.476, 13.437], [10.15, 5.696, 7.069], [10.233, 7.119, 14.869], [1.544, 3.213, 7.375], [5.978, 0.838, 9.216], [6.539, 0.26, 5.452], [0.088, 8.867, 8.771], [5.784, 6.479, 8.434], [7.687, 3.846, 7.583], [4.573, 2.698, 7.695], [5.534, 1.912, 13.228], [4.983, 7.212, 9.658], [0.469, 8.68, 7.189], [9.09, 5.178, 5.944], [6.208, 8.036, 10.392], [5.279, 3.87, 8.609], [5.397, 2.219, 17.794], [10.352, 9.984, 6.413], [1.785, 2.506, 11.518], [7.715, 0.2, 13.402], [9.738, 0.863, 8.544], [0.264, 6.894, 11.856], [5.798, 6.813, 6.827], [9.225, 4.99, 10.003], [4.536, 1.378, 8.651], [9.944, 0.983, 6.943], [3.575, 8.362, 7.275], [7.06, 1.536, 12.764], [6.461, 5.6, 5.998], [2.68, 2.426, 13.949], [6.073, 9.755, 6.668], [6.091, 8.002, 15.546], [9.519, 5.755, 8.563], [6.605, 8.215, 6.516], [3.15, 3.108, 7.034], [6.627, 10.364, 8.084], [1.504, 2.949, 8.963], [10.481, 7.232, 6.672], [5.354, 1.052, 21.875], [4.97, 0.505, 13.864], [1.852, 7.774, 23.265], [1.849, 9.028, 21.682], [6.89, 5.245, 15.627], [7.1, 5.189, 22.164], [5.759, 4.809, 18.119], [1.854, 6.302, 21.877], [7.1, 3.814, 23.635], [8.848, 9.03, 21.682], [10.601, 5.191, 22.165], [5.353, 2.522, 23.266], [10.549, 7.704, 18.98], [1.86, 3.713, 19.562], [10.816, 1.066, 18.556], [10.46, 4.971, 19.961], [8.851, 6.305, 21.875], [5.462, 7.21, 18.211], [3.571, 2.354, 19.588], [1.854, 3.776, 21.685], [2.804, 7.315, 16.838], [7.11, 10.179, 20.016], [3.737, 6.062, 17.904], [1.855, 8.828, 19.554], [3.645, 0.949, 18.079], [3.603, 1.374, 23.692], [3.601, 3.815, 23.643], [7.292, 4.937, 20.033], [8.863, 3.327, 19.724], [10.597, 1.376, 23.692], [3.603, 6.626, 23.693], [8.888, 1.501, 18.857], [8.363, 9.709, 17.765], [5.829, 3.774, 16.19], [3.386, 7.603, 19.52], [7.101, 9.066, 23.64], [8.852, 1.057, 21.866], [5.352, 6.304, 21.873], [3.568, 10.115, 20.004], [10.599, -0.06, 22.166], [5.284, 3.503, 19.574], [7.1, 6.623, 23.692], [10.601, 6.625, 23.691], [5.357, 9.029, 21.68], [5.348, 3.777, 21.684], [3.601, -0.06, 22.165], [1.723, 5.081, 18.035], [1.688, 2.44, 17.951], [1.85, 1.052, 21.882], [5.254, 8.726, 19.542], [5.353, 7.774, 23.264], [10.55, 10.079, 20.019], [3.602, 9.067, 23.634], [8.851, 2.524, 23.261], [7.027, 0.964, 18.351], [3.896, 4.565, 16.401], [8.851, 3.782, 21.679], [7.106, 1.373, 23.689], [8.85, 7.774, 23.266], [10.6, 3.817, 23.636], [7.104, -0.063, 22.164], [3.642, 4.901, 19.935], [5.539, 2.996, 14.391], [10.29, 5.893, 18.011], [8.735, 8.798, 19.533], [7.692, 2.469, 16.525], [1.851, 2.525, 23.269], [7.164, 7.638, 19.886], [3.602, 5.187, 22.169], [10.596, 9.067, 23.637], [10.03, 1.27, 16.635], [8.704, 7.601, 15.096], [0.48, 8.588, 14.964], [9.274, 9.829, 15.78], [1.859, 10.213, 18.072], [6.941, 2.392, 19.833], [7.328, 6.872, 15.957], [2.748, 8.224, 14.939], [4.024, 9.801, 15.741], [10.714, 6.183, 16.079], [1.999, 3.473, 15.944], [3.246, 1.653, 16.237], [6.863, 6.192, 18.791], [2.268, 10.225, 13.891], [5.65, 9.596, 15.188], [8.222, 6.557, 17.645], [9.305, 0.284, 13.646], [0.651, 10.31, 12.652], [4.483, 2.354, 12.043], [9.455, 3.887, 17.782], [3.382, 0.753, 14.74], [5.343, 10.186, 18.113]]}, "notes_on_the_results": {"known_limit": "Where our DFT code holds a lanthanide's 4f shell in the core, it uses pslibrary's PAW files with an added f projector. That projector was set by agreement with VASP, so a repeat in VASP isn't wholly independent. "}, "run_times": ["melt and quench of 2 cells with the learned potential PET-MAD, 64 runs (164 atoms): 2,225 to 6,183 s each on 4 vCPUs (AMD EPYC, Intel Xeon).", "r²SCAN relaxation in our DFT code, 128 runs (164 atoms): 113 to 864 s each on 16 vCPUs (AMD EPYC, Intel Xeon).", "HSE06 single point in our DFT code, 4 runs (164 atoms): 510 to 821 s each on 16 vCPUs (AMD EPYC, Intel Xeon)."]}